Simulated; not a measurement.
{"formula": "CoAs2", "space_group": "Pnnm", "property": "plasma frequency and Fermi velocity", "method": {"name": "r²SCAN", "program": "The DFT code and BoltzTraP2 26.3.1", "known_error": "In our tests on 28 metals, its plasma frequencies missed the measured ones by 13% in the median and were mostly too high, most of all in the magnets Fe and FeSn, at 1.7 and 2.6 times the measured."}, "notes": ["BoltzTraP2 interpolated the bands from 360 irreducible k-points. The sums over the Fermi surface are at 300 K, without spin–orbit coupling. The plasma frequency is Drude's, unscreened. All electrons are taken to have one mean free path λ, which isn't calculated. Correlations that make electrons heavier are left out.", "The remaining notes are on the crystal's structure and ground state.", "A measured crystal that otherwise matches it is reported with a distortion to a lower symmetry, which the calculated one lacks.", "A real form can lie above another if it is made at high pressure or temperature. DFT can also misrank two forms, as r²SCAN puts rutile above anatase, and hcp Co above bcc.", "r²SCAN puts the magnetic metals Cr, Fe and Co too low in energy beside many of their compounds, so one that has been made can seem unstable, most of all where that element is among its competing phases."], "structure": {"cell": {"a": 5.068, "b": 5.857, "c": 3.103}, "sites": [["Co", "2a", 0, 0, 0], ["As", "4g", 0.1874, 0.3655, 0]], "relaxed_in": "r²SCAN", "starting_structure": "a calculated one from the Materials Project"}, "values": {"plasma_frequency_eV": 3.15, "rms_fermi_velocity_1e5_m_per_s": 4.57, "resistivity_times_mean_free_path_1e-16_ohm_m2": 23.1, "lowest_plasma_frequency_eV": 2.22, "highest_plasma_frequency_eV": 4.46, "resistivity_times_mean_free_path_along_best_axis_1e-16_ohm_m2": 11.4, "resistivity_times_mean_free_path_along_worst_axis_1e-16_ohm_m2": 47.8}, "ground_state": {"method": "r²SCAN", "program": "dft", "energy_above_hull_meV_per_atom": 20, "magnetic_order": "none"}, "notes_on_the_results": {"notes": ["The plasma frequency is 4.46 eV along c, 2.25 along a and 2.22 along b, with a root mean square of 3.15. On their own k-mesh, these sums have 0.28 states per eV and atom at the Fermi level.", "The resistivity times λ is 11.4 × 10⁻¹⁶ Ω m² along c, 46.8 along a and 47.8 along b, with a harmonic mean of 23.1.", "The remaining notes are on the crystal's structure and ground state.", "The crystal lies 20 meV per atom above another structure of this formula, a measured one (COD 9009908) in space group P2_1/c."]}, "run_times": {"this_property": ["r²SCAN single point with band energies, 2 runs (6 atoms, 480 k-points): 14 s (bands at 150 k-points) and 19 s (bands at 320 k-points) on 4 vCPUs (AMD EPYC).", "r²SCAN single point with band energies (6 atoms, 480 k-points, bands at 360 k-points): 8 s on 16 vCPUs (AMD EPYC).", "BoltzTraP2, band interpolation and Boltzmann transport, 2 runs (6 atoms, 4 bands): 4 s (150 irreducible k-points) and 4 s (360 irreducible k-points) on 4 vCPUs (AMD EPYC).", "Together these used 4.9 vCPU-minutes."]}}